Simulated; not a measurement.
{"formula": "Ni5Zn", "space_group": "Pmmn", "property": "Bader charges", "method": {"name": "r²SCAN, with Bader's analysis of the density", "program": "our DFT code", "known_error": "In our tests on over 100 crystals, our DFT code's and VASP's mean charges of an element differed by 0.01 e in the median, and by about 0.3 e at most, in perchlorates, where our DFT code's match a calculation with all the electrons."}, "notes": ["A Bader charge is not an oxidation state: in a salt it's usually smaller, and in an alloy it also counts how the atoms share the space.", "Our own script averages the atoms' charges, and gives any maximum of the density on a bond between two like atoms of a non-metal or metalloid to those atoms.", "Electrons between the atoms, as in an electride, count as an atom's unless the density has a maximum there.", "The remaining notes are on the crystal's structure and ground state.", "r²SCAN can give a metal moments that are too large, or that the real one lacks, and can choose the wrong order."], "caution": "The crystal's structure or ground state is in some doubt; see the notes after the results.", "structure": {"origin_choice": 2, "cell": {"a": 3.512, "b": 7.454, "c": 4.966}, "sites": [["Ni", "2a", 0.25, 0.25, 0.1219], ["Ni", "4e", 0.25, 0.5818, 0.1226], ["Ni", "4e", 0.25, 0.5826, 0.6309], ["Zn", "2a", 0.25, 0.25, 0.6226]], "relaxed_in": "r²SCAN", "starting_structure": "a calculated one from the Alexandria database"}, "values": {"mean_charges_e": {"Ni": -0.06, "Zn": 0.31}, "mean_basin_volumes_Å3": {"Ni": 10.9, "Zn": 10.4}}, "ground_state": {"method": "r²SCAN", "program": "our DFT code", "energy_above_hull_meV_per_atom": 26, "magnetic_order": "ferromagnetic"}, "notes_on_the_results": {"notes": ["The remaining notes are on the crystal's structure and ground state.", "Another structure of this formula, one from Alexandria in space group Cmmm, lies 9 meV per atom below the crystal."]}, "run_times": {"this_property": ["Our DFT code, r²SCAN single point with Bader charges (12 atoms, 720 k-points, spin-polarised): 80 s on 16 vCPUs (Intel Xeon)."]}}